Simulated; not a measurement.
{"formula": "MgGeSb2", "space_group": "I-42d", "property": "band gap under pressure", "method": {"name": "r²SCAN+rVV10, from cells of slightly less and more volume with the shape and atoms relaxed, at 0 K", "program": "dft", "known_error": "In our tests of r²SCAN on nine mostly stiff crystals without moments, the gap's dE/d ln V was on average 1.0 eV from the measured one and its dE/dP 7 meV per GPa, though a soft crystal's error per GPa can be many times that."}, "notes": ["The slopes leave out spin–orbit coupling, which can change them.", "The remaining notes are on the crystal's structure and ground state.", "Without spin–orbit coupling, a narrow gap in r²SCAN+rVV10 of a compound of Sb, Te, Hg or Tl can be too wide as well as too narrow.", "With spin–orbit coupling a gap in r²SCAN+rVV10 is usually too narrow, so it needn't be nearer the real one than the gap without."], "values": {"gap_slope_with_pressure_meV_per_GPa": null, "gap_slope_with_log_volume_eV": null, "least_direct_gap_slope_with_log_volume_eV": -5.13, "hydrostatic_bulk_modulus_GPa": 46.3}, "structure": {"cell": {"a": 6.41, "c": 12.089}, "sites": [["Mg", "4a", 0, 0, 0], ["Ge", "4b", 0, 0, 0.5], ["Sb", "8d", 0.2717, 0.25, 0.125]], "relaxed_in": "r²SCAN+rVV10", "starting_structure": "a calculated one from the Alexandria database"}, "ground_state": {"method": "r²SCAN+rVV10", "program": "dft", "energy_above_hull_meV_per_atom": 94, "band_gap_eV": 0.75, "band_gap_with_spin_orbit_eV": 0.59, "magnetic_order": "none"}, "notes_on_the_results": {"notes": ["With 2% less and more volume (steps of 0.02 in ln V), and the shape and atoms relaxed, the pressure changes by +0.97 and −0.89 GPa, which is a bulk modulus of 46.3 GPa. Each 1% of volume changes a by 0.30% and c by 0.41%.", "The r²SCAN+rVV10 gap changes by +31 meV when squeezed and by −101 meV when stretched. Those make no single slope, as the bottom of the conduction bands moves to another k-point when squeezed. The squeezed side alone gives a dE/d ln V of −1.54 eV and the stretched side −5.04, and neither counts as a result.", "The least direct gap changes by +104 meV when squeezed and by −101 meV when stretched, so its dE/d ln V is −5.13 eV and its dE/dP is 110.7 meV per GPa."]}, "run_times": {"this_property": ["r²SCAN+rVV10 relaxation in a fixed cell, 7 runs (8 atoms, 147 k-points): from 6 s (1 step) to 13 s (3 steps) on 16 vCPUs (AMD EPYC), summing to 59 s.", "r²SCAN+rVV10 single point with band energies, 3 runs (8 atoms, 5×5×5 k-mesh): from 18 s (bands at 31 k-points) to 23 s (bands at 32 k-points) on 4 vCPUs (AMD EPYC), summing to 61 s.", "Together these used 20 vCPU-minutes."]}}